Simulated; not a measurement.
{"formula": "Ce2HfNbN5", "space_group": "Cmc2_1", "property": "Bader charges", "method": {"name": "r²SCAN, with Bader's analysis of the density", "program": "our DFT code", "known_error": "In our tests on over 100 crystals, our DFT code's and VASP's mean charges of an element differed by 0.01 e in the median, and by about 0.3 e at most, in perchlorates, where our DFT code's match a calculation with all the electrons."}, "notes": ["Sites are numbered by element in the order of the structure's list, and are given only where an element's atoms differ by 0.05 e or more.", "A Bader charge is not an oxidation state: in a salt it's usually smaller, and in an alloy it also counts how the atoms share the space.", "Our own script averages the atoms' charges, and gives any maximum of the density on a bond between two like atoms of a non-metal or metalloid to those atoms.", "Electrons between the atoms, as in an electride, count as an atom's unless the density has a maximum there.", "The values leave out spin–orbit coupling.", "The remaining notes are on the crystal's structure and ground state.", "r²SCAN leaves the 4f electron of trivalent Ce at the Fermi level, which can make an insulator a metal. A partly filled 4f shell has several states in r²SCAN, and a calculation can end in one that is up to 0.1 eV per atom above the lowest.", "r²SCAN can give a metal moments that are too large, or that the real one lacks, and can choose the wrong order."], "caution": "The crystal's structure or ground state is in some doubt; see the notes after the results.", "values": {"mean_charges_e": {"Ce": 1.87, "Hf": 2.32, "Nb": 2.28, "N": -1.67}, "charges_of_unlike_sites_e": {"N1": -1.62, "N2": -1.71, "N3": -1.77, "N4": -1.67, "N5": -1.57}, "mean_basin_volumes_Å3": {"Ce": 17.2, "Hf": 10.9, "Nb": 10.8, "N": 13.6}}, "structure": {"cell": {"a": 3.388, "b": 13.703, "c": 10.683}, "sites": [["Ce", "4a", 0, 0.1144, 0], ["Ce", "4a", 0, 0.1445, 0.4142], ["Hf", "4a", 0, 0.2187, 0.6934], ["Nb", "4a", 0, 0.483, 0.2333], ["N", "4a", 0, 0.056, 0.6512], ["N", "4a", 0, 0.2789, 0.0493], ["N", "4a", 0, 0.3096, 0.3194], ["N", "4a", 0, 0.3744, 0.6945], ["N", "4a", 0, 0.4955, 0.9112]], "relaxed_in": "r²SCAN", "starting_structure": "a calculated one from the Alexandria database"}, "ground_state": {"method": "r²SCAN", "program": "our DFT code", "energy_above_hull_meV_per_atom": 37, "magnetic_order": "antiferromagnetic", "kind_of_order_is_decided_in_this_method": false}, "notes_on_the_results": {"notes": ["The remaining notes are on the crystal's structure and ground state.", "The magnetic order is undecided, since the lowest states are too close to rank with confidence.", "The pattern of the opposed spins is in doubt, since the order that was lowest in rougher runs seems to lack a change of structure by which the ground state gained.", "A distortion to a lower symmetry shifts atoms by up to 0.02 Å, which is averaged out in the structure that is given.", "The ground state's bands, in r²SCAN, touch or overlap only slightly, and that functional can close a real gap."]}, "run_times": {"this_property": ["Our DFT code, r²SCAN single point with Bader charges (36 atoms, 270 k-points, spin-polarised): 83 min on 16 vCPUs (Intel Xeon)."]}}